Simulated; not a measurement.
{"material": "amorphous Si₀.₆Er₀.₄O₁.₈ on monolayer MoS₂", "family": "amorphous insulators on monolayer channels", "design": {"channel": "MoS2", "host": "Si", "guest": "Er", "share": 0.4, "nitrogen": 0}, "what": "one periodic stack of amorphous Si₀.₆Er₀.₄O₁.₈ and monolayer MoS₂, with two interfaces", "formula": "Er18Mo12H8O85S24Si27", "method": "A stack is periodic, with one perfect trigonal prismatic sheet of 12 formula units between the two faces of a film of the insulator. The film was melted and quenched alone by the learned potential PET-MAD, with every mass set to 25 u, and four hydrogens on each face, which extra anions balance (two H₂O in an oxide). Restraints kept it within 21 Å, the anions apart, and each hydrogen on an anion near its face. That potential, with D3's dispersion, laid the sheet on the film and set the stack's height. Then r²SCAN+rVV10 relaxed its atoms for up to about eight steps at Γ, and r²SCAN at one other k-point lined up the sheet and the film's middle by the potentials at their atoms. The insulator's edges are medians over 6 cells of the glass alone, which PET-MAD quenched and r²SCAN relaxed. They are from PBE0 with 1/ε∞ of exact exchange, in one snapshot of PET-MAD's zero-point and 300 K vibrations. The sheet is cut from the 2H crystal, as r²SCAN+rVV10 relaxes that. Its edges are the free sheet's in HSE06, each moved as spin–orbit coupling moves r²SCAN's. The code is our DFT code, but for the crystal, the spin–orbit shifts and the glass's ε∞, which are VASP's.", "check_against_measurements": {"summary": "This method failed its check, against 20 barriers for holes by photoemission on MoS₂ and WS₂ of one or more layers. A change of insulator was 1.31 eV off (root mean square), where 0.5 was allowed and predicting no change gives 1.28. The values were 1.0 eV off, and the worst, one each of TiO₂ and ZnO, 2.5 eV. Three changes of channel on silica were 0.95 eV off, against 0.57. Six conduction edges by internal photoemission were from 0.4 eV too low to 1.4 eV too high. These figures are from before hydrogen was tethered to the anions in the melt. The channel's gap, which the barrier for electrons subtracts, is unchecked, as are the density, the permittivity and the bonds.", "properties": {}}, "known_limit": "Where our DFT code holds a lanthanide's 4f shell in the core, it uses pslibrary's PAW files with an added f projector. That projector was set by agreement with VASP, so a repeat in VASP isn't wholly independent.", "caveats": ["The barriers rest on the dipoles of the film's faces, which the potential and the assumed amount of hydrogen set, and the standard errors leave that out. The potential feels no long-range field, and nothing keeps a film unpolarised. So a stack's barriers are for the film's middle, between faces whose own can differ by 2 eV. An insulator that is grown on a sheet may meet it quite differently, and its screening of the sheet's gap isn't included.", "A stack has a gap if r²SCAN gives it over 0.3 eV at its one k-point. The others are averaged in, and the mean is unsound if they are the majority.", "The learned potential treated Er as Y. DFT has Er with its 4f shell in the core, so the edges leave out any 4f levels.", "By our own rule, a cell is partly crystallised if its cations' strongest Bragg peak is over half a perfect crystal's. Glassy ones have 0.15 to 0.4 of it, and some lie between.", "The hybrid's gaps of these glasses can miss those of real films by about 2 eV either way. Silica's is 9.9 eV against a measured 8.9 (Afanas'ev and Stesmans, 2000).", "The quick quench leaves defects in some films, such as molecules of water, or silicon with under four anions."], "against_photoemission": "This very pair wasn't compared. In the check's SiO₂ on monolayer MoS₂, the insulator's conduction edge over the channel's valence edge is 1.41 eV above one group's measured value. In the check's SiO₂ on multilayer MoS₂, the insulator's conduction edge over the channel's valence edge is 0.97 eV above one group's measured value. This design may miss by another amount.", "this_stack": {"electron_barrier_ev": 2.557, "hole_barrier_ev": 2.835, "r2scan_gap_at_one_k_point_ev": 1.601}, "mean_of_all_stacks": {"electron_barrier_ev": 2.785, "hole_barrier_ev": 2.605, "percent_with_a_gap": 100.0}, "partly_crystallised": false, "strongest_bragg_peak_of_the_cations": 0.24, "closest_pair_across_without_hydrogen": {"atoms": "S–O", "angstrom": 3.02}, "hydrogens_on_no_anion": 0, "oxygens_with_two_or_more_hydrogens": 1, "silicons_with_under_four_anions": 0, "quench_ps": 13.8, "structure_from_learned_potential": {"lattice_angstrom": [[11.0, 0.0, 0.0], [-5.5, 9.526, 0.0], [0.0, 0.0, 26.248]], "sites_fractional": [["Mo", 0.173, 0.6618, 0.0473], ["S", 0.842, 0.3277, 0.9921], ["S", 0.8399, 0.3286, 0.1074], ["Mo", 0.3389, 0.9958, 0.0465], ["S", 0.0065, 0.6614, 0.9882], ["S", 0.0068, 0.6634, 0.1067], ["Mo", 0.172, 0.1609, 0.047], ["S", 0.8414, 0.8304, 0.9875], ["S", 0.8406, 0.8278, 0.1056], ["Mo", 0.34, 0.4947, 0.0468], ["S", 0.0063, 0.1624, 0.9883], ["S", 0.0073, 0.1604, 0.1071], ["Mo", 0.507, 0.8288, 0.0471], ["S", 0.1722, 0.4942, 0.9884], ["S", 0.1757, 0.4967, 0.1069], ["Mo", 0.5055, 0.3271, 0.0464], ["S", 0.1727, 0.9954, 0.9874], ["S", 0.1728, 0.9954, 0.106], ["Mo", 0.6739, 0.6615, 0.0459], ["S", 0.3387, 0.3275, 0.9874], ["S", 0.3394, 0.3282, 0.1061], ["Mo", 0.8405, 0.9959, 0.0473], ["S", 0.5064, 0.6622, 0.9874], ["S", 0.5083, 0.6612, 0.1054], ["Mo", 0.6712, 0.1596, 0.0483], ["S", 0.3396, 0.8285, 0.9876], ["S", 0.3395, 0.8305, 0.1059], ["Mo", 0.8402, 0.4964, 0.048], ["S", 0.5073, 0.1611, 0.9875], ["S", 0.504, 0.1615, 0.1065], ["Mo", 0.0074, 0.8291, 0.0467], ["S", 0.6741, 0.4936, 0.9872], ["S", 0.6711, 0.4944, 0.1054], ["Mo", 0.0093, 0.3276, 0.0488], ["S", 0.6737, 0.9961, 0.9882], ["S", 0.673, 0.9937, 0.107], ["O", 0.0119, 0.4612, 0.3452], ["O", 0.6163, 0.316, 0.5734], ["Si", 0.2406, 0.994, 0.6182], ["Er", 0.1512, 0.1728, 0.3158], ["Si", 0.0653, 0.6018, 0.4881], ["Si", 0.5431, 0.7322, 0.2383], ["Si", 0.859, 0.2653, 0.8407], ["Si", 0.3567, 0.6882, 0.4997], ["O", 0.1413, 0.1995, 0.4949], ["O", 0.616, 0.4501, 0.3072], ["O", 0.7224, 0.5698, 0.5354], ["Si", 0.0731, 0.2154, 0.4412], ["Er", 0.3917, 0.3062, 0.7253], ["O", 0.6012, 0.3313, 0.744], ["Si", 0.593, 0.8983, 0.3423], ["O", 0.4044, 0.6058, 0.4603], ["Er", 0.6739, 0.1764, 0.7207], ["O", 0.2906, 0.606, 0.554], ["O", 0.6818, 0.5366, 0.818], ["Si", 0.9633, 0.4099, 0.4021], ["O", 0.4944, 0.9913, 0.7438], ["O", 0.4802, 0.0637, 0.8568], ["O", 0.5493, 0.0147, 0.3438], ["O", 0.8794, 0.0582, 0.755], ["O", 0.503, 0.5708, 0.2495], ["Si", 0.8412, 0.8705, 0.3525], ["O", 0.2289, 0.6994, 0.4741], ["Si", 0.1456, 0.8883, 0.7187], ["O", 0.3471, 0.2064, 0.8091], ["Er", 0.7313, 0.9353, 0.4671], ["O", 0.7572, 0.2527, 0.7953], ["Si", 0.129, 0.6324, 0.7617], ["O", 0.8167, 0.2586, 0.5996], ["O", 0.7604, 0.9618, 0.3433], ["O", 0.05, 0.5094, 0.6133], ["Si", 0.6658, 0.2472, 0.4424], ["O", 0.8143, 0.765, 0.6094], ["O", 0.8945, 0.327, 0.691], ["Si", 0.5018, 0.009, 0.5117], ["O", 0.2042, 0.6372, 0.2822], ["O", 0.4695, 0.3676, 0.5049], ["O", 0.0382, 0.4609, 0.5178], ["Si", 0.4252, 0.626, 0.3982], ["O", 0.2498, 0.0216, 0.6811], ["O", 0.4887, 0.3755, 0.6444], ["O", 0.3773, 0.034, 0.4968], ["Si", 0.346, 0.5677, 0.7204], ["O", 0.2066, 0.1086, 0.2375], ["O", 0.7124, 0.7101, 0.7248], ["Si", 0.1843, 0.1002, 0.7952], ["O", 0.057, 0.0745, 0.8323], ["O", 0.161, 0.9453, 0.7765], ["O", 0.8472, 0.1155, 0.8526], ["O", 0.2723, 0.4024, 0.6842], ["Er", 0.4034, 0.8751, 0.8153], ["O", 0.7394, 0.7167, 0.325], ["O", 0.7282, 0.5626, 0.2177], ["O", 0.9117, 0.0989, 0.4395], ["O", 0.3508, 0.1441, 0.593], ["O", 0.9939, 0.8125, 0.6906], ["Er", 0.775, 0.5514, 0.731], ["Er", 0.5705, 0.2653, 0.8311], ["Si", 0.5051, 0.2497, 0.6193], ["O", 0.4852, 0.8506, 0.5024], ["O", 0.5202, 0.7886, 0.8551], ["O", 0.73, 0.5343, 0.3969], ["Si", 0.8914, 0.0206, 0.8161], ["Er", 0.335, 0.8319, 0.2483], ["O", 0.6774, 0.9991, 0.6501], ["O", 0.0638, 0.3587, 0.4281], ["O", 0.434, 0.73, 0.7491], ["O", 0.793, 0.2925, 0.4011], ["Er", 0.8415, 0.6701, 0.4586], ["Er", 0.4267, 0.8616, 0.678], ["O", 0.1383, 0.8499, 0.2296], ["O", 0.1838, 0.2057, 0.4017], ["O", 0.4394, 0.0725, 0.2533], ["O", 0.8003, 0.0399, 0.5542], ["O", 0.0044, 0.6869, 0.5178], ["O", 0.5664, 0.0444, 0.5683], ["O", 0.7864, 0.3234, 0.8827], ["O", 0.537, 0.7982, 0.3942], ["O", 0.5558, 0.6634, 0.568], ["O", 0.4441, 0.7587, 0.2017], ["O", 0.5202, 0.8, 0.2922], ["O", 0.0929, 0.9557, 0.5911], ["Si", 0.6503, 0.5659, 0.3536], ["Si", 0.129, 0.4738, 0.5677], ["Er", 0.3882, 0.4913, 0.6115], ["O", 0.2479, 0.8509, 0.6149], ["O", 0.9652, 0.575, 0.7577], ["O", 0.5256, 0.221, 0.4128], ["O", 0.1577, 0.3506, 0.5822], ["Er", 0.3292, 0.1879, 0.463], ["Si", 0.5804, 0.4783, 0.2477], ["O", 0.7089, 0.8135, 0.2209], ["Si", 0.367, 0.1702, 0.2522], ["Er", 0.9934, 0.7173, 0.609], ["O", 0.9932, 0.9569, 0.3296], ["O", 0.7137, 0.3738, 0.4831], ["Si", 0.7179, 0.0851, 0.5956], ["Er", 0.5628, 0.2103, 0.3311], ["O", 0.204, 0.7756, 0.7207], ["Si", 0.7144, 0.709, 0.5602], ["O", 0.4236, 0.5011, 0.7573], ["O", 0.5412, 0.1593, 0.6562], ["O", 0.9773, 0.5462, 0.4349], ["O", 0.1644, 0.37, 0.3015], ["Er", 0.0541, 0.267, 0.7129], ["Si", 0.6199, 0.4025, 0.5249], ["Er", 0.5975, 0.6921, 0.7965], ["O", 0.1779, 0.5247, 0.7358], ["O", 0.7922, 0.8078, 0.5106], ["O", 0.0258, 0.3728, 0.8323], ["Si", 0.1696, 0.5105, 0.3202], ["O", 0.4814, 0.3218, 0.2257], ["O", 0.7957, 0.8584, 0.8264], ["O", 0.9846, 0.1122, 0.6511], ["O", 0.368, 0.2034, 0.3147], ["O", 0.5025, 0.5451, 0.3764], ["O", 0.6367, 0.1007, 0.4709], ["O", 0.2833, 0.5822, 0.3686], ["O", 0.3953, 0.6489, 0.6623], ["O", 0.1942, 0.6841, 0.8167], ["O", 0.1673, 0.1703, 0.7435], ["Er", 0.0257, 0.1118, 0.5728], ["Si", 0.8901, 0.3954, 0.6379], ["Er", 0.8331, 0.903, 0.6846], ["O", 0.8257, 0.8287, 0.4129], ["O", 0.8344, 0.5056, 0.6454], ["H", 0.1495, 0.9481, 0.231], ["H", 0.7543, 0.6594, 0.2111], ["H", 0.7336, 0.884, 0.1953], ["H", 0.0481, 0.7845, 0.244], ["H", 0.76, 0.5957, 0.8399], ["H", 0.0694, 0.4743, 0.8356], ["H", 0.8111, 0.3319, 0.9186], ["H", 0.5985, 0.8535, 0.8757]]}, "structure_after_r2scan": {"lattice_angstrom": [[11.0, 0.0, 0.0], [-5.5, 9.526, 0.0], [0.0, 0.0, 26.248]], "sites_fractional": [["Mo", 0.1936, 0.6355, 0.0437], ["S", 0.8619, 0.3019, 0.987], ["S", 0.8607, 0.3025, 0.1041], ["Mo", 0.3605, 0.9694, 0.0431], ["S", 0.0265, 0.6351, 0.9844], ["S", 0.0279, 0.6368, 0.1037], ["Mo", 0.1937, 0.1354, 0.0436], ["S", 0.8605, 0.8029, 0.9843], ["S", 0.8608, 0.8022, 0.1032], ["Mo", 0.3609, 0.4694, 0.0439], ["S", 0.0271, 0.1361, 0.9844], ["S", 0.0281, 0.1349, 0.1038], ["Mo", 0.5266, 0.8022, 0.0438], ["S", 0.1938, 0.4685, 0.9845], ["S", 0.1955, 0.4703, 0.1038], ["Mo", 0.5272, 0.3019, 0.0437], ["S", 0.1936, 0.9691, 0.9837], ["S", 0.1945, 0.9694, 0.103], ["Mo", 0.6936, 0.6356, 0.0438], ["S", 0.3607, 0.3025, 0.9841], ["S", 0.3603, 0.302, 0.1031], ["Mo", 0.8607, 0.9694, 0.044], ["S", 0.5273, 0.6359, 0.9842], ["S", 0.5274, 0.636, 0.1034], ["Mo", 0.6927, 0.1348, 0.0447], ["S", 0.3602, 0.802, 0.9838], ["S", 0.3594, 0.8031, 0.1026], ["Mo", 0.8607, 0.4699, 0.0446], ["S", 0.5285, 0.1362, 0.984], ["S", 0.5254, 0.135, 0.1036], ["Mo", 0.0276, 0.8026, 0.0437], ["S", 0.6943, 0.469, 0.9842], ["S", 0.6926, 0.4683, 0.1032], ["Mo", 0.029, 0.3024, 0.0448], ["S", 0.6937, 0.9695, 0.9846], ["S", 0.6931, 0.9679, 0.1037], ["O", 0.0129, 0.4726, 0.3471], ["O", 0.602, 0.3277, 0.5763], ["Si", 0.2242, 0.9992, 0.6154], ["Er", 0.1554, 0.1913, 0.3187], ["Si", 0.0584, 0.6104, 0.4896], ["Si", 0.5531, 0.7482, 0.2413], ["Si", 0.8395, 0.2447, 0.8335], ["Si", 0.3495, 0.6922, 0.5026], ["O", 0.1478, 0.214, 0.4984], ["O", 0.6187, 0.4655, 0.3103], ["O", 0.7201, 0.5731, 0.5347], ["Si", 0.0748, 0.227, 0.4454], ["Er", 0.382, 0.3195, 0.7275], ["O", 0.5929, 0.3389, 0.7419], ["Si", 0.5881, 0.9034, 0.347], ["O", 0.3982, 0.6091, 0.4639], ["Er", 0.6542, 0.1838, 0.7159], ["O", 0.2808, 0.6117, 0.5568], ["O", 0.6679, 0.538, 0.8151], ["Si", 0.9617, 0.4187, 0.4037], ["O", 0.4818, 0.9991, 0.7415], ["O", 0.4731, 0.0716, 0.8557], ["O", 0.5257, 0.0055, 0.3383], ["O", 0.8761, 0.0491, 0.7551], ["O", 0.5075, 0.5841, 0.2488], ["Si", 0.843, 0.889, 0.3569], ["O", 0.2231, 0.7043, 0.476], ["Si", 0.1355, 0.8974, 0.7162], ["O", 0.3436, 0.2122, 0.8083], ["Er", 0.7289, 0.9459, 0.469], ["O", 0.7251, 0.227, 0.7928], ["Si", 0.1219, 0.6495, 0.7617], ["O", 0.8073, 0.2686, 0.6025], ["O", 0.7559, 0.9776, 0.3523], ["O", 0.041, 0.5201, 0.6159], ["Si", 0.6625, 0.2483, 0.4425], ["O", 0.802, 0.766, 0.6093], ["O", 0.8843, 0.3326, 0.6941], ["Si", 0.4962, 0.0125, 0.511], ["O", 0.2136, 0.6564, 0.2865], ["O", 0.4713, 0.3729, 0.4995], ["O", 0.0278, 0.4696, 0.5203], ["Si", 0.4217, 0.6355, 0.4023], ["O", 0.2342, 0.0302, 0.678], ["O", 0.4617, 0.3715, 0.6465], ["O", 0.3723, 0.0377, 0.4952], ["Si", 0.3334, 0.5758, 0.7219], ["O", 0.2066, 0.1259, 0.2416], ["O", 0.7033, 0.7158, 0.7239], ["Si", 0.1798, 0.1058, 0.7955], ["O", 0.052, 0.0736, 0.8336], ["O", 0.1535, 0.9527, 0.7741], ["O", 0.8309, 0.1002, 0.851], ["O", 0.2549, 0.4082, 0.688], ["Er", 0.405, 0.8881, 0.8137], ["O", 0.7426, 0.7333, 0.3303], ["O", 0.7331, 0.5717, 0.22], ["O", 0.9134, 0.1111, 0.4482], ["O", 0.3325, 0.1492, 0.589], ["O", 0.9814, 0.8198, 0.6894], ["Er", 0.766, 0.5594, 0.7316], ["Er", 0.5629, 0.2691, 0.8279], ["Si", 0.4824, 0.2514, 0.6189], ["O", 0.4796, 0.8535, 0.5061], ["O", 0.5237, 0.8042, 0.8509], ["O", 0.7245, 0.548, 0.4027], ["Si", 0.8856, 0.0101, 0.8161], ["Er", 0.3603, 0.8581, 0.2615], ["O", 0.6644, 0.0071, 0.6505], ["O", 0.0621, 0.3679, 0.4303], ["O", 0.4283, 0.7408, 0.7483], ["O", 0.7915, 0.2983, 0.4015], ["Er", 0.839, 0.6866, 0.462], ["Er", 0.4149, 0.866, 0.6781], ["O", 0.1623, 0.8629, 0.2372], ["O", 0.1803, 0.2128, 0.4043], ["O", 0.4423, 0.0925, 0.2567], ["O", 0.7968, 0.0501, 0.5564], ["O", 0.9999, 0.6993, 0.5184], ["O", 0.5651, 0.0606, 0.5664], ["O", 0.8015, 0.3307, 0.8763], ["O", 0.5322, 0.8092, 0.4], ["O", 0.5378, 0.646, 0.5712], ["O", 0.4596, 0.7915, 0.2085], ["O", 0.5293, 0.7966, 0.2991], ["O", 0.0739, 0.9597, 0.5901], ["Si", 0.65, 0.5797, 0.3573], ["Si", 0.1181, 0.4827, 0.5702], ["Er", 0.3669, 0.4906, 0.6155], ["O", 0.2311, 0.8558, 0.6129], ["O", 0.9567, 0.5881, 0.7591], ["O", 0.5236, 0.2233, 0.412], ["O", 0.1438, 0.3575, 0.5848], ["Er", 0.3238, 0.1919, 0.4642], ["Si", 0.5852, 0.4925, 0.25], ["O", 0.719, 0.8291, 0.2245], ["Si", 0.367, 0.1873, 0.2548], ["Er", 0.98, 0.7237, 0.6097], ["O", 0.9907, 0.9809, 0.3313], ["O", 0.709, 0.3654, 0.4864], ["Si", 0.7111, 0.095, 0.5964], ["Er", 0.5561, 0.2156, 0.3316], ["O", 0.1927, 0.7833, 0.717], ["Si", 0.6978, 0.7028, 0.5614], ["O", 0.414, 0.5111, 0.7588], ["O", 0.515, 0.155, 0.6541], ["O", 0.9713, 0.5533, 0.4364], ["O", 0.171, 0.3869, 0.3046], ["Er", 0.0398, 0.2706, 0.7189], ["Si", 0.6159, 0.4055, 0.5243], ["Er", 0.5911, 0.6988, 0.7945], ["O", 0.1688, 0.537, 0.7388], ["O", 0.7639, 0.8023, 0.5112], ["O", 0.0013, 0.336, 0.81], ["Si", 0.173, 0.5261, 0.3233], ["O", 0.4837, 0.3367, 0.2286], ["O", 0.7939, 0.8473, 0.826], ["O", 0.9752, 0.1218, 0.6534], ["O", 0.3696, 0.2198, 0.318], ["O", 0.5001, 0.5591, 0.3776], ["O", 0.6288, 0.0964, 0.4682], ["O", 0.2803, 0.5948, 0.3733], ["O", 0.3796, 0.6534, 0.6629], ["O", 0.1941, 0.709, 0.815], ["O", 0.1626, 0.1817, 0.7455], ["Er", 0.0188, 0.1244, 0.5757], ["Si", 0.8829, 0.4047, 0.6413], ["Er", 0.8265, 0.9093, 0.6845], ["O", 0.836, 0.8495, 0.4172], ["O", 0.8253, 0.5137, 0.6486], ["H", 0.1545, 0.9492, 0.2353], ["H", 0.7646, 0.6703, 0.2142], ["H", 0.7417, 0.8908, 0.1956], ["H", 0.0701, 0.7829, 0.2422], ["H", 0.7465, 0.5977, 0.837], ["H", 0.0511, 0.4367, 0.8152], ["H", 0.8275, 0.3313, 0.9117], ["H", 0.5956, 0.8632, 0.8748]]}, "definitions": "The barrier for holes is the channel's valence edge less the insulator's, and that for electrons is the insulator's conduction edge less the channel's. By our own rule, the glass's valence edge passes over one filled level for every 20 anions, which in oxides usually puts it 0.2 to 0.7 eV under the highest, and with nitrogen can put it further. Its conduction edge passes over up to as many empty levels that are spread over fewer than ten atoms.", "run_times": ["r²SCAN and HSE06 on the channel in our DFT code, 2 runs (3 to 12 atoms): 8 to 30 s each on 16 vCPUs (AMD EPYC, Intel Xeon).", "melt, quench and vibrations of the glass with PET-MAD, 6 runs (112 atoms): 2,034 to 2,403 s each on 4 vCPUs (AMD EPYC).", "r²SCAN relaxation of the glass in our DFT code, 6 runs (112 atoms): 150 to 847 s each on 16 vCPUs (AMD EPYC, Intel Xeon).", "levels of the glass in our DFT code, once with HSE06 and twice with dielectric-dependent PBE0, 6 runs (112 atoms): 226 to 433 s each on 16 vCPUs (AMD EPYC).", "melt and quench of the film with PET-MAD, 16 runs (138 atoms): 1,962 to 2,757 s each on 4 vCPUs (AMD EPYC).", "relaxation of the sheet on the film with PET-MAD and D3, 16 runs (174 atoms): 314 to 803 s each on 4 vCPUs (AMD EPYC, Intel Xeon).", "r²SCAN+rVV10 relaxation of the stack in our DFT code, 16 runs (174 atoms): 73 to 427 s each on 16 vCPUs (AMD EPYC, Intel Xeon)."]}